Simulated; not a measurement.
{"formula": "Rb3La2PuO6", "space_group": "C2/m", "property": "Bader charges", "method": {"name": "r²SCAN+U (U = 1 eV on Pu), with Bader's analysis of the density", "program": "our DFT code", "known_error": "In our tests on over 100 crystals, our DFT code's and VASP's mean charges of an element differed by 0.01 e in the median, and by about 0.3 e at most, in perchlorates, where our DFT code's match a calculation with all the electrons."}, "notes": ["A Bader charge is not an oxidation state: in a salt it's usually smaller, and in an alloy it also counts how the atoms share the space.", "Our own script averages the atoms' charges, and gives any maximum of the density on a bond between two like atoms of a non-metal or metalloid to those atoms.", "The values leave out spin–orbit coupling.", "The remaining notes are on the crystal's structure and ground state.", "With spin–orbit coupling a gap in r²SCAN+U is usually too narrow, so it needn't be nearer the real one than the gap without.", "r²SCAN+U can choose the wrong magnetic order, or give one to a crystal that really has none."], "caution": "The crystal's structure or ground state is in some doubt; see the notes after the results.", "structure": {"cell": {"a": 6.423, "b": 11.087, "c": 6.874, "beta": 108.27}, "sites": [["Rb", "2a", 0, 0, 0], ["Rb", "4g", 0, 0.334, 0], ["La", "4h", 0, 0.1665, 0.5], ["Pu", "2d", 0, 0.5, 0.5], ["O", "4i", 0.2329, 0, 0.6826], ["O", "8j", 0.224, 0.3369, 0.6813]], "relaxed_in": "r²SCAN+U (U = 1 eV on Pu)", "starting_structure": "a calculated one from the Alexandria database"}, "values": {"mean_charges_e": {"Rb": 0.8, "La": 2.04, "Pu": 2.02, "O": -1.42}, "mean_basin_volumes_Å3": {"Rb": 25.0, "La": 19.4, "Pu": 19.2, "O": 16.6}}, "ground_state": {"method": "r²SCAN+U", "program": "our DFT code", "energy_above_hull_meV_per_atom": 0, "magnetic_order": "antiferromagnetic"}, "notes_on_the_results": {"notes": ["The remaining notes are on the crystal's structure and ground state.", "The ground state's moments on plutonium are the spins alone, without the orbital moments that spin–orbit coupling brings. The real moments on plutonium, and their order, may be quite different, or they may vanish."]}, "run_times": {"this_property": ["Our DFT code, r²SCAN+U single point with Bader charges (24 atoms, 96 k-points, spin-polarised): 2.0 min on 16 vCPUs (Intel Xeon)."]}}